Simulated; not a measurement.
{"formula": "ZrSnGe2O7", "space_group": "C2", "property": "surface energy and band edges", "of": {"face": "(1 1 0)", "terminations": ["half a plane of O, with O at 0.87 Å and O at 1.07 Å beneath it as cut", "half a plane of O, with O at 0.51 Å and Sn at 0.93 Å beneath it as cut"]}, "method": {"name": "r²SCAN on a slab", "program": "dft"}, "notes": ["The cut leaves half of one plane on each side, and a face that ends in a whole plane can have very different values.", "The slab's two sides differ, so its energy and stress are their means, and any pair of numbers is in the order of the terminations.", "The slab is bare and stoichiometric. A learned potential (PET-OMat) chose its cut.", "The values leave out spin–orbit coupling.", "The remaining notes are on the crystal's structure and ground state.", "The gap in r²SCAN is typically 20 to 30% too narrow, by our tests."], "caution": "Some of these results are doubtful; see the notes after them.", "structure": {"cell": {"a": 7.2, "b": 8.723, "c": 4.869, "beta": 100.3}, "sites": [["Zr", "2a", 0, 0, 0], ["Sn", "2a", 0, 0.4004, 0], ["Ge", "4c", 0.2196, 0.6837, 0.432], ["O", "2b", 0, 0.6179, 0.5], ["O", "4c", 0.1255, 0.1995, 0.2478], ["O", "4c", 0.1892, 0.849, 0.2248], ["O", "4c", 0.1984, 0.0336, 0.7517]], "relaxed_in": "r²SCAN", "starting_structure": "a calculated one from the Open Quantum Materials Database", "slab": {"atoms": 66, "thickness_A": 16.5, "surface_cell": {"a": 5.66, "b": 9.74, "gamma": 96.5}}}, "values": {"mean_surface_energy_J_per_m2": null, "ionisation_energy_eV": null, "electron_affinity_eV": null}, "ground_state": {"method": "r²SCAN", "program": "dft", "energy_above_hull_meV_per_atom": 94, "magnetic_order": "none"}, "notes_on_the_results": {"notes": ["As cut, the slab has an electric field inside, from a polar cut or from charge that passes between its sides, and it wasn't relaxed. Another termination of this face needn't have one. Such a field tilts a slab's levels, and makes its energy depend on its thickness. So its figures are unreliable, and none is given as a value.", "The cut breaks 5.5 Sn–O (2.23 to 2.57 Å), 5.5 Zr–O (2.05 to 2.22 Å) and 1.8 Ge–O (1.75 Å) bonds per nm², besides 3.7 Sn–O (2.70 Å) contacts, for the two new faces together."], "on_the_method": {"known_error": "None applies, since it gives no value."}}, "run_times": {"this_property": ["The learned potential PET-OMat, first guess at the structure, which DFT may not use (11 atoms): 11 s on 4 vCPUs (AMD EPYC).", "The learned potential PET-OMat, screening and relaxations of candidate slabs, 5 runs (at most 128 atoms): from 1.9 min (1 face) to 7.4 min (12 faces) on 16 vCPUs (AMD EPYC), summing to 16 min.", "r²SCAN single point, 21 runs: from 17 s (33 atoms, 20 k-points, cell with vacuum) to 5.3 min (55 atoms, 80 k-points, cell with vacuum) on 16 vCPUs, summing to 31 min.", "r²SCAN single point, 7 runs: from 15 s (11 atoms, 84 k-points) to 57 s (33 atoms, 6 k-points, cell with vacuum) on 4 vCPUs, summing to 3.0 min.", "r²SCAN relaxation in a fixed cell, 4 runs (cell with vacuum): from 17 s (33 atoms, 8 k-points, 7 steps) to 3.0 min (110 atoms, 6 k-points, 11 steps) on 16 vCPUs, summing to 4.5 min.", "r²SCAN single point with band energies, 2 runs (cell with vacuum): 39 s (55 atoms, 15 k-points, bands at 22 k-points) and 2.3 min (110 atoms, 9 k-points, bands at 20 k-points) on 16 vCPUs (AMD EPYC).", "r²SCAN single point with band energies, 2 runs (11 atoms, bands at 1 k-point): 11 s (36 k-points) and 11 s (54 k-points) on 4 vCPUs (Intel Xeon).", "HSE06 single point with band energies (11 atoms, 36 k-points, bands at 5 k-points): 16 s on 16 vCPUs (Intel Xeon).", "HSE06 single point (33 atoms, 6 k-points, cell with vacuum): 38 s on 16 vCPUs (AMD EPYC).", "Together these used 15 vCPU-hours.", "These runs were for 7 cuts of its faces together."]}}